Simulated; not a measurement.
{"formula": "K2Ac2US6", "space_group": "C2/m", "property": "effective masses", "method": {"name": "r²SCAN+rVV10 without spin–orbit coupling or phonons, as the bare bands' conductivity masses, averaged over each edge's carriers at 300 K", "program": "The DFT code and BoltzTraP2 26.3.1"}, "notes": ["A carrier's mass is the harmonic mean over directions.", "The distance to the next band is the least at one k-point, among the states within 0.1 eV of the edge.", "A density-of-states mass is that of one band with both spins which would hold as many carriers.", "The moments are held in their order, which a real crystal may have lost at 300 K. Another order, even of nearly the same energy, can halve or double a heavy mass.", "Values are capped at 50 mₑ. A heavier mass is only rough, and the interpolation's noise can make it far too light.", "In reality an actinide's 5f bands are much changed by spin–orbit coupling and by correlation, which are left out, so the figures for any edge that is made of them are only a rough guide.", "Coordinates of k are in the reciprocal axes of the conventional cell.", "The remaining notes are on the crystal's structure and ground state.", "A partly filled 5f shell has several states in r²SCAN, and a calculation can end in one that is up to 0.1 eV per atom above the lowest, with another gap and another ranking of the magnetic orders.", "The ground state's moments on uranium are the spins alone, without the orbital moments that spin–orbit coupling brings. The real moments on uranium, and their order, may be quite different, or they may vanish.", "r²SCAN puts the filled 5f levels of uranium too high and the empty ones too low, so the real gap may be much wider than r²SCAN's.", "r²SCAN+rVV10 can choose the wrong magnetic order, or give one to a crystal that really has none."], "caution": "Some of these results are doubtful; see the notes after them.", "values": {"electron_mass_mₑ": 9.8, "electron_masses_by_direction_mₑ": {"along a": 5.8, "along b": 8.5, "normal to the ab plane": "over 50"}, "electron_density_of_states_mass_mₑ": 6.4, "effective_density_of_conduction_states_at_300_K_per_cm3": 4.1e+20, "conduction_bottom_at": "zone-boundary point k = (0, 1, 0)", "distance_to_the_next_conduction_band_of_its_spin_eV": 0.05, "distance_to_the_conduction_bottom_of_the_other_spin_eV": 0.71, "hole_mass_mₑ": 9.0, "hole_masses_by_direction_mₑ": {"along b": 5.2, "along a": 7.2, "normal to the ab plane": "over 50"}, "hole_density_of_states_mass_mₑ": 7.7, "effective_density_of_valence_states_at_300_K_per_cm3": 5.4e+20, "valence_top_at": "near k = (0.7, 0, −0.28)", "distance_to_the_next_valence_band_of_its_spin_eV": 0.07, "distance_to_the_valence_top_of_the_other_spin_eV": 1.48}, "structure": {"cell": {"a": 7.508, "b": 12.771, "c": 7.707, "beta": 108.58}, "sites": [["K", "4g", 0, 0.1699, 0], ["Ac", "4h", 0, 0.3347, 0.5], ["U", "2c", 0, 0, 0.5], ["S", "4i", 0.2319, 0, 0.2945], ["S", "8j", 0.2225, 0.1573, 0.7063]], "relaxed_in": "r²SCAN+rVV10", "starting_structure": "a calculated one from the Alexandria database"}, "ground_state": {"method": "r²SCAN+rVV10", "program": "dft", "energy_above_hull_meV_per_atom": 92, "magnetic_order": "ferromagnetic", "kind_of_order_is_decided_in_this_method": false}, "notes_on_the_results": {"notes": ["Electrons, whose edge lies at the zone-boundary point k = (0, 1, 0): 5.84 mₑ along a, 8.48 along b and 62 normal to the ab plane, with a harmonic mean of 9.83. Their density-of-states mass, that of one band with both spins which would hold as many carriers as all their valleys do, is 6.39 mₑ. At the edge's own wavevector, the next band of its spin lies 0.11 eV higher. Among the states within 0.1 eV of the edge, that vertical distance falls to about 0.05 eV. The other spin's edge lies about 0.71 eV higher.", "Holes, whose edge lies at a point near k = (0.7, 0, −0.28): 5.23 mₑ along b, 7.22 along a and 440 normal to the ab plane, with a harmonic mean of 9.04. Their density-of-states mass, that of one band with both spins which would hold as many carriers as all their valleys do, is 7.74 mₑ. At the edge's own wavevector, the next band of its spin lies 0.18 eV lower. Among the states within 0.1 eV of the edge, that vertical distance falls to about 0.07 eV. The other spin's edge lies about 1.48 eV lower.", "HSE06 puts the conduction bottom at zone-boundary point k = (0, 1, 0.5), so the electrons' masses may differ from these.", "The gap of these bands, 0.82 eV, is well under HSE06's, 2.77, so their edges may be other states than the real ones, or have other shapes.", "The remaining notes are on the crystal's structure and ground state.", "The magnetic order is undecided, since the lowest states are too close to rank with confidence. The spins lie 7.4 Å or more apart and hardly couple, so they would be paramagnetic at all but the lowest temperatures."], "on_the_method": {"known_error": "We have no test on magnets or on bands as narrow as its electrons' and holes', whose masses depend strongly on the functional, and whose real carriers often hop as small polarons."}}, "run_times": {"this_property": ["r²SCAN+rVV10 single point with band energies, 5 runs (11 atoms, 120 k-points, spin-polarised): from 25 s (bands at 53 k-points) to 2.2 min (bands at 320 k-points) on 16 vCPUs, summing to 6.9 min.", "BoltzTraP2, band interpolation and Boltzmann transport (11 atoms, 5 bands, 297 irreducible k-points): 5 s on 4 vCPUs (AMD EPYC).", "Together these used 1.9 vCPU-hours."]}}